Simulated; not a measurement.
{"formula": "ScRuCu4", "space_group": "F-43m", "property": "orbital make-up of the electronic states", "method": {"name": "r²SCAN, with Löwdin's projections of the states", "program": "our DFT code", "known_error": "In our tests on 61 crystals, our DFT code and VASP agreed within 0.05 eV on a centre and 1 point on a share nine times in ten, but another choice of orbitals often changes a share by 10 to 60% of itself, and typically moves a centre by 0.1 eV, or by 0.3 for an early metal's d and 0.7 for a metal's p."}, "notes": ["Our DFT code projects the states on free atoms' orbitals, made orthogonal by Löwdin's method, and our own script averages over energy, so counts and shares are approximate.", "A shell's centre is the mean energy of the middle 80% of its filled states, over all its element's atoms, and its marks are the means around their 10% and 90% points. Its count includes its share of the bonds, so a formally empty shell has one too.", "Energies are from the Fermi level, and states are counted down to −12 eV, or −17 for Sc 3d. A shell may have gaps between its marks, so its centre is a mean and needn't be a level. Weight in a distant band can pull a mark far out, and the centre too.", "Densities of states are of both spins, and are converged to about 5%, except beside narrow peaks and in dips. Those at the Fermi level are averaged over about 0.1 eV, so beside a steep edge they take in its tail.", "The rest of the states lies in shells that aren't named, such as most elements' outer s, or in no orbital, as between the atoms. Most metals' empty p shells aren't projected on, so their neighbours' counts and shares take in part of that weight.", "The d shell of Sc is wide enough to take in part of the neighbours' states, so its weight in the filled states and at the Fermi level can be too high."], "values": {"filled_shells": {"Sc 3d": {"electrons_per_atom": 1.8, "centre_eV": -2.48, "lower_mark_eV": -5.2, "upper_mark_eV": -0.6}, "Ru 4d": {"electrons_per_atom": 7.7, "centre_eV": -1.57, "lower_mark_eV": -4.2, "upper_mark_eV": -0.5}, "Cu 3d": {"electrons_per_atom": 9.7, "centre_eV": -3.32, "lower_mark_eV": -4.6, "upper_mark_eV": -1.8}}, "states_at_the_fermi_level_per_eV_per_atom": 0.62, "mean_states_per_eV_per_atom_in_ranges_from_the_fermi_level": {"−1.5 to 0 eV": 1.02, "−0.3 to 0 eV": 0.5, "0 to 0.3 eV": 0.9, "0 to 1.5 eV": 0.54}, "shares_at_the_fermi_level_percent": {"Ru 4d": 35, "Sc 3d": 22, "Cu 3d": 15, "the rest": 29}, "states_at_the_fermi_level_per_eV_per_atom_of_its_element": {"Sc 3d": 0.8, "Ru 4d": 1.28, "Cu 3d": 0.13}}, "structure": {"cell": {"a": 6.81}, "sites": [["Sc", "4a", 0, 0, 0], ["Ru", "4c", 0.25, 0.25, 0.25], ["Cu", "16e", 0.6245, 0.6245, 0.6245]], "relaxed_in": "r²SCAN", "starting_structure": "a calculated one from the Alexandria database"}, "ground_state": {"method": "r²SCAN", "program": "our DFT code", "energy_above_hull_meV_per_atom": 86, "magnetic_order": "none"}, "notes_on_the_results": {"notes": ["Within 1.5 eV of the Fermi level the density of states, per eV and atom and averaged over about 0.1 eV, is highest (2.17) at −0.90 eV. It stays above half of that from −1.23 to −0.63 eV. Within 1.5 eV of the Fermi level it is lowest (0.054) at +0.70 eV."]}, "run_times": {"this_property": ["Our DFT code, r²SCAN single point with density of states (6 atoms, 9×9×9 k-mesh, 17×17×17 k-mesh for the density of states): 43 s on 4 vCPUs (Intel Xeon)."]}}